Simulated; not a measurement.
{"formula": "Tl2VBr4Cl2", "space_group": "C2/m", "property": "electric field gradients and quadrupole couplings", "method": {"name": "r²SCAN+U+rVV10 (U = 1 eV on V)", "program": "dft", "known_error": "In our tests on 74 crystals, none a known magnet or with a U, 83 quadrupole couplings lay typically 10% from the measured ones, but small ones can be far off, and in four salts with nearly degenerate d orbitals Fe's Mössbauer splittings were mostly 1.6 to 3 times too large."}, "notes": ["The gradients are for atoms at rest. Vzz is the tensor's principal value of largest size. A coupling is the size of eQVzz/h, for the isotope's tabulated quadrupole moment Q (Stone, IAEA, INDC(NDS)-0833, 2021).", "Spin–orbit coupling is left out, which can move the gradients at and beside Tl. In our tests it moved some heavy elements' by next to nothing, and Bi's in Bi₂Se₃ by over half.", "We haven't compared a gradient at Tl with measurement, so the known error doesn't cover it.", "The gradients are those of the magnetic state, whose order, uneven filling of the orbitals or slight distortion can give a site a gradient or an asymmetry that the structure's symmetry forbids. Where it makes a site's atoms differ, the largest is given. An NQR line leaves out the hyperfine field of that order, which would split it.", "The remaining notes are on the crystal's structure and ground state.", "In our tests on five chlorides and bromides, the gap in r²SCAN with a U was up to 1.5 eV too narrow.", "r²SCAN+U+rVV10 can choose the wrong magnetic order, or give one to a crystal that really has none.", "A U can give moments to a compound with one d electron that really has none, as it does the metal SrVO₃, and VO₂, whose ions really pair."], "caution": "The crystal's structure or ground state is in some doubt; see the notes after the results.", "structure": {"cell": {"a": 11.654, "b": 7.272, "c": 5.897, "beta": 94.21}, "sites": [["Tl", "4i", 0.3499, 0, 0.7389], ["V", "2a", 0, 0, 0], ["Br", "8j", 0.1046, 0.2479, 0.7969], ["Cl", "4i", 0.1399, 0, 0.2793]], "relaxed_in": "r²SCAN+U+rVV10 (U = 1 eV on V)", "starting_structure": "a calculated one from the Alexandria database"}, "values": {"sites": {"Tl": {"Vzz_1e21_V_per_m2": 1.79, "asymmetry": 0.66}, "V": {"Vzz_1e21_V_per_m2": 3.57, "asymmetry": 0.01, "isotope": "51V", "quadrupole_coupling_size_MHz": 4.49, "highest_NQR_line_MHz": 0.963}, "Br": {"Vzz_1e21_V_per_m2": 21.6, "asymmetry": 0.08, "isotope": "79Br", "quadrupole_coupling_size_MHz": 161, "highest_NQR_line_MHz": 80.8}, "Cl": {"Vzz_1e21_V_per_m2": 8.38, "asymmetry": 0.17, "Vzz_axis": "towards a neighbouring V", "isotope": "35Cl", "quadrupole_coupling_size_MHz": 16.5, "highest_NQR_line_MHz": 8.32}}}, "ground_state": {"method": "r²SCAN+U+rVV10", "program": "dft", "energy_above_hull_meV_per_atom": 39, "magnetic_order": "antiferromagnetic", "kind_of_order_is_decided_in_this_method": false}, "notes_on_the_results": {"notes": ["By Löwdin's projections, Cl's p orbital along the axis of Vzz holds 1.69 electrons, and the two across it 1.83 each on average. These counts move charge from anions to cations, so they compare only between sites with like neighbours, and to about 0.03 electron. In our tests an imbalance of under 0.2 electron followed the gradient poorly.", "The remaining notes are on the crystal's structure and ground state.", "The crystal's strongest bonds, judged by their lengths, formed layers before its relaxation, and now form a three-dimensional network.", "The magnetic order is undecided, since the lowest states are too close to rank with confidence.", "The gap depends on the order: in r²SCAN+U+rVV10 and on the same k-points, another state, with a net moment of 1.0 μB per formula unit, has a gap that is 0.15 eV narrower.", "The electrons with a U may settle in several states, and this is the lowest that a search found in this cell."]}, "run_times": {"this_property": ["r²SCAN+U+rVV10 single point with electric field gradients (18 atoms, 120 k-points, spin-polarised): 65 s on 16 vCPUs (Intel Xeon).", "r²SCAN+U+rVV10 single point (18 atoms, 120 k-points, spin-polarised): 1.9 min on 16 vCPUs (Intel Xeon).", "Together these used 47 vCPU-minutes."]}}